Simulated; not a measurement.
{"formula": "V3Ni2Ir3", "space_group": "Immm", "property": "altermagnetism and spin splitting", "method": {"name": "r²SCAN", "program": "dft", "known_error": "Its classing of a given order agreed with a second analysis for all 137 antiferromagnets in our tests, so it is as sure as the calculated order and structure."}, "notes": ["The values leave out spin–orbit coupling.", "The remaining notes are on the crystal's structure and ground state.", "r²SCAN can give a metal moments that are too large, or that the real one lacks, and can choose the wrong order."], "caution": "The crystal's structure or ground state is in some doubt; see the notes after the results.", "values": {"is_altermagnet": false, "largest_spin_moment_within_a_sphere_μB": 0.96}, "structure": {"cell": {"a": 3.589, "b": 3.763, "c": 15.271}, "sites": [["V", "2a", 0, 0, 0], ["V", "4j", 0.5, 0, 0.3667], ["Ni", "4i", 0, 0, 0.2514], ["Ir", "2c", 0.5, 0.5, 0], ["Ir", "4j", 0.5, 0, 0.1289]], "relaxed_in": "r²SCAN", "starting_structure": "a calculated one from the Alexandria database"}, "ground_state": {"method": "r²SCAN", "program": "dft", "energy_above_hull_meV_per_atom": 70, "magnetic_order": "antiferromagnetic", "kind_of_order_is_decided_in_this_method": false}, "notes_on_the_results": {"notes": ["In the calculated order, spins are parallel out to 4.07 Å, and opposed in all of the V2–V2 pairs at 4.41 Å and in none of the V1–V2 pairs at 4.53 Å. An element's sites are numbered as they come in the structure. The real crystal's pattern can be another.", "It isn't an altermagnet, since a translation takes one spin's atoms to the other's, which makes the two spins' bands the same at every k-point. None of the orders that were searched is one.", "The remaining notes are on the crystal's structure and ground state.", "The magnetic order is undecided, since the lowest states are too close to rank with confidence."]}}